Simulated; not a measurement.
{"formula": "C12H18F12FeN6Sb2", "space_group": "R-3", "property": "orbital make-up of the electronic states", "method": {"name": "r²SCAN+rVV10, with Löwdin's projections of the states", "program": "our DFT code", "known_error": "In our tests on 61 crystals, our DFT code and VASP agreed within 0.05 eV on a centre and 1 point on a share nine times in ten, but another choice of orbitals often changes a share by 10 to 60% of itself, and typically moves a centre by 0.1 eV, or by 0.3 for an early metal's d and 0.7 for a metal's p."}, "notes": ["Our DFT code projects the states on free atoms' orbitals, made orthogonal by Löwdin's method, and our own script averages over energy, so counts and shares are approximate.", "A shell's centre is the mean energy of the middle 80% of its filled states, over all its element's atoms, and its marks are the means around their 10% and 90% points. Its count includes its share of the bonds, so a formally empty shell has one too.", "What a shell has below the lowest energy that is counted, as in the 2s bands of N, O and F, is left out, so its count can be short.", "Energies are from the valence-band top, and states are counted down to −12 eV, or −17 for Sb 5s. A shell may have gaps between its marks, so its centre is a mean and needn't be a level. Weight in a distant band can pull a mark far out, and the centre too.", "The shares of the highest filled and the lowest empty state are means over any states that are degenerate with them. Those within 0.3 eV can differ, since a flatter band nearby can outweigh that state.", "The rest of the states lies in shells that aren't named, such as most elements' outer s, or in no orbital, as between the atoms. Most metals' empty p shells aren't projected on, so their neighbours' counts and shares take in part of that weight.", "These states are calculated without spin–orbit coupling, which would split Sb 5p.", "The remaining notes are on the crystal's structure and ground state.", "In a crystal of molecules, the gap in r²SCAN+rVV10 was typically 35 to 45% narrower than by G₀W₀ in our tests."], "caution": "The crystal's structure or ground state is in some doubt; see the notes after the results.", "structure": {"cell": {"a": 10.726, "c": 17.559}, "sites": [["Fe", "3a", 0, 0, 0], ["Sb", "6c", 0, 0, 0.3333], ["C", "18f", 0.005, 0.2387, 0.9032], ["C", "18f", 0.0093, 0.353, 0.8584], ["N", "18f", 0.0023, 0.1469, 0.9383], ["H", "18f", -0.0112, 0.6619, 0.5348], ["H", "18f", 0.0038, 0.22, 0.1994], ["H", "18f", 0.0405, 0.7829, 0.4565], ["F", "18f", -0.0047, 0.1419, 0.3953], ["F", "18f", -0.0003, 0.1437, 0.7295]], "relaxed_in": "r²SCAN+rVV10", "starting_structure": "a measured one from the Crystallography Open Database"}, "values": {"filled_shells": {"Fe 3d": {"electrons_per_atom": 6.5, "centre_eV": -1.04, "lower_mark_eV": -6.3, "upper_mark_eV": 0.0}, "Sb 5s": {"electrons_per_atom": 0.6, "centre_eV": -10.12, "lower_mark_eV": -10.2, "upper_mark_eV": -10.1}, "Sb 5p": {"electrons_per_atom": 0.8, "centre_eV": -6.98, "lower_mark_eV": -7.2, "upper_mark_eV": -5.6}, "C 2p": {"electrons_per_atom": 2.7, "centre_eV": -5.57, "lower_mark_eV": -7.6, "upper_mark_eV": -3.0}, "N 2p": {"electrons_per_atom": 3.6, "centre_eV": -4.76, "lower_mark_eV": -7.6, "upper_mark_eV": -3.0}, "H 1s": {"electrons_per_atom": 0.6, "centre_eV": -5.81, "lower_mark_eV": -7.8, "upper_mark_eV": -3.2}, "F 2p": {"electrons_per_atom": 5.6, "centre_eV": -4.87, "lower_mark_eV": -7.3, "upper_mark_eV": -3.9}}, "shares_within_0.3_eV_of_the_valence_band_top_percent": {"Fe 3d": 81, "C 2p": 16, "H 1s": 2, "N 2p": 1}, "shares_within_0.3_eV_of_the_conduction_band_bottom_percent": {"Sb 5s": 49, "F 2p": 33, "H 1s": 5, "C 2p": 1, "the rest": 11}, "shares_of_the_highest_filled_state_percent": {"Fe 3d": 80, "C 2p": 16, "H 1s": 2, "N 2p": 1}, "shares_of_the_lowest_empty_state_percent": {"Sb 5s": 46, "F 2p": 29, "H 1s": 9, "C 2p": 1, "the rest": 15}}, "ground_state": {"method": "r²SCAN+rVV10", "program": "our DFT code", "energy_above_hull_meV_per_atom": 231, "magnetic_order": "none"}, "notes_on_the_results": {"notes": ["The remaining notes are on the crystal's structure and ground state.", "Its volume ends 9% smaller than in the measured structure from which it began. The calculation leaves out thermal and zero-point expansion.", "An atom of Fe has a shortest bond of 1.90 Å, against 2.15 in the starting structure. So it may have ended in a lower spin state than the real crystal's, and then the structure, moments and gap aren't the real one's."]}, "run_times": {"this_property": ["Our DFT code, r²SCAN+rVV10 single point with density of states (51 atoms, 3×3×3 k-mesh, 7×7×7 k-mesh for the density of states): 59 s on 16 vCPUs (Intel Xeon)."]}}